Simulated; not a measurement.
{"formula": "La8SiP3Cl4", "space_group": "R-3m", "property": "Bader charges", "method": {"name": "r²SCAN+rVV10, with Bader's analysis of the density", "program": "our DFT code", "known_error": "In our tests on over 100 crystals, our DFT code's and VASP's mean charges of an element differed by 0.01 e in the median, and by about 0.3 e at most, in perchlorates, where our DFT code's match a calculation with all the electrons."}, "notes": ["A Bader charge is not an oxidation state: in a salt it's usually smaller, and in an alloy it also counts how the atoms share the space.", "Our own script averages the atoms' charges, and gives any maximum of the density on a bond between two like atoms of a non-metal or metalloid to those atoms.", "Electrons between the atoms, as in an electride, count as an atom's unless the density has a maximum there."], "structure": {"cell": {"a": 8.492, "c": 20.785}, "sites": [["La", "6c", 0, 0, 0.2585], ["La", "18h", 0.1651, 0.8349, 0.5906], ["Si", "3a", 0, 0, 0], ["P", "9e", 0.5, 0, 0], ["Cl", "3b", 0, 0, 0.5], ["Cl", "9d", 0.5, 0, 0.5]], "relaxed_in": "r²SCAN+rVV10", "starting_structure": "a calculated one from the Alexandria database"}, "values": {"mean_charges_e": {"La": 1.47, "Si": -2.0, "P": -1.94, "Cl": -0.97}, "mean_basin_volumes_Å3": {"La": 24.3, "Si": 33.8, "P": 31.2, "Cl": 27.7}}, "ground_state": {"method": "r²SCAN+rVV10", "program": "our DFT code", "energy_above_hull_meV_per_atom": 0, "magnetic_order": "none"}, "run_times": {"this_property": ["Our DFT code, r²SCAN+rVV10 single point with Bader charges (16 atoms, 8×8×8 k-mesh): 46 s on 16 vCPUs (Intel Xeon)."]}}